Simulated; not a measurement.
{"formula": "In2Cr2TiS6", "space_group": "C2/m", "property": "relaxed structure and formation energy", "method": {"name": "r²SCAN", "program": "dft", "known_error": "On compounds other than oxides and halides in our tests, it missed measured formation enthalpies by 0.06 eV per atom and volumes by 1.6% on average. Its competing phases and elements may have used any of our builds. Put on one zero, their energies agreed within 0.13 meV per atom in nine of ten, but about one magnetic run in fifty ended in another state."}, "notes": ["A learned potential took the relaxation's first steps, and DFT finished it. No distortion of lower symmetry was looked for, except any that an order of spins or orbitals brings, so the crystal may be unstable against one.", "The hull is built from a list of measured and predicted phases of these elements, in the same method. Most of those were relaxed by a learned potential and then loosely by DFT, which in a few left the potential's cell as it was.", "In our tests the cohesive energies of 22 transition metals missed by 0.4 eV per atom on average, and a compound carries its elements' errors in proportion.", "A label such as S1 counts that element's sites, in the structure's order.", "Our list of phases has no other structure of this formula, so none was compared.", "Its gap is called direct or indirect in the zone of the magnetic cell, which is twice as large as the crystal's primitive cell and folds its bands.", "r²SCAN can choose the wrong magnetic order, or give one to a crystal that really has none."], "caution": "Some of these results are doubtful; see the notes after them.", "values": {"formation_energy_eV_per_atom": -0.984, "energy_above_hull_meV_per_atom": 58, "cohesive_energy_eV_per_atom": 4.09, "band_gap_eV": 0.37, "gap_is_direct": false, "least_direct_gap_eV": 0.42, "density_g_per_cm3": 4.09, "volume_Å3_per_atom": 21.18, "magnetic_order": "antiferromagnetic", "kind_of_order_is_decided_in_this_method": false, "net_moment_μB_per_formula_unit": 0.0, "dimensions_of_bonding": 3, "is_polar": false, "nearest_neighbours_Å": {"Cr–S": 2.42, "Ti–S": 2.44, "In–S": 3.07}, "neighbours": {"In": "6 S (4 at 3.07 and 2 at 3.09 Å) and 3 In (1 at 3.43 and 2 at 3.52 Å)", "Cr": "6 S (4 at 2.42 and 2 at 2.43 Å) [CrS₆ octahedron]", "Ti": "6 S at 2.44 Å [TiS₆ octahedron]", "S1": "2 Cr at 2.43 Å, 1 Ti at 2.44 Å and 2 In at 3.07 Å", "S2": "2 Cr at 2.42 Å, 1 Ti at 2.44 Å and 2 In at 3.07 and 3.09 Å"}, "shortest_distances_of_other_pairs_Å": {"Cr–Cr": 3.47, "Cr–Ti": 3.48}, "lowest_mixture_of_other_formulas": [{"formula": "Cr3S4", "space_group": "C2/m", "share_of_atoms": 0.424, "formation_energy_eV_per_atom": -1.019, "structure_is_from": "the Materials Project"}, {"formula": "InS", "space_group": "P6_3/mmc", "share_of_atoms": 0.364, "formation_energy_eV_per_atom": -0.707, "structure_is_by_analogy": true}, {"formula": "Ti3S4", "space_group": "P6_3/m", "share_of_atoms": 0.212, "formation_energy_eV_per_atom": -1.663, "structure_is_by_analogy": true}], "energy_above_that_mixture_meV_per_atom": 58}, "structure": {"cell": {"a": 6.035, "b": 10.507, "c": 7.619, "beta": 105.29}, "sites": [["In", "4g", 0, 0.1633, 0], ["Cr", "4h", 0, 0.3316, 0.5], ["Ti", "2c", 0, 0, 0.5], ["S", "4i", 0.2766, 0, 0.3168], ["S", "8j", 0.2289, 0.1674, 0.6846]], "relaxed_in": "r²SCAN", "before_relaxation": {"source": "a calculated one from the Alexandria database", "space_group": "C2/m", "cell": {"a": 6.051, "b": 10.501, "c": 7.609, "beta": 104.96}, "sites": [["In", "4g", 0, 0.1629, 0], ["Cr", "4h", 0, 0.3321, 0.5], ["Ti", "2c", 0, 0, 0.5], ["S", "4i", 0.2787, 0, 0.3163], ["S", "8j", 0.2286, 0.1686, 0.684]]}}, "notes_on_the_results": {"notes": ["The lowest orders lie so close that the rougher and the final runs rank them differently, so the kind of order isn't decided.", "Through its 6 S, In shares edges with 3 In, 4 Cr and 2 Ti, and corners with 4 Cr and 2 Ti. Through its 6 S, Cr shares edges with 4 In, 3 Cr and 3 Ti, and corners with 4 In. Through its 6 S, Ti shares edges with 4 In and 6 Cr, and corners with 4 In.", "The formation energy is relative to tetragonal In, antiferromagnetic bcc Cr, ω-Ti (lower in r²SCAN than its usual form) and orthorhombic S₈.", "The InS in the mixture lies 5 meV per atom below a measured form, which is in space group Pnnm (COD 1540925).", "In its magnetic order, a distortion strains the crystal by up to 0.2% and shifts atoms by up to 0.01 Å, which is averaged out in the structure that is given.", "Without a U, the gap in r²SCAN of a compound with moments on an open d shell can be several times too narrow."]}, "run_times": {"relaxation_and_ground_state": ["The learned potential PET-OMat, first guess at the structure, which DFT may not use (11 atoms): 10 s on 4 vCPUs (AMD EPYC).", "r²SCAN single point, 6 runs (11 atoms): from 10 s (80 k-points, light settings) to 22 s (80 k-points, spin-polarised, light settings) on 4 vCPUs (AMD EPYC), summing to 94 s.", "r²SCAN single point, 12 runs (spin-polarised): from 8 s (22 atoms, 40 k-points, light settings) to 28 s (44 atoms, 24 k-points, light settings) on 16 vCPUs (AMD EPYC), summing to 2.8 min.", "r²SCAN relaxation, 7 runs (spin-polarised): from 15 s (11 atoms, 180 k-points, 2 steps) to 64 s (22 atoms, 60 k-points, 6 steps) on 16 vCPUs (AMD EPYC), summing to 3.8 min.", "r²SCAN single point with band energies, 3 runs (22 atoms, 96 k-points, spin-polarised): from 38 s (bands at 38 k-points) to 82 s (bands at 185 k-points) on 16 vCPUs (AMD EPYC), summing to 2.8 min.", "Together these used 2.6 vCPU-hours."]}}